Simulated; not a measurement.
{"fragment": "Al(iPr-amd)", "formula": "AlC8H17N2", "abbreviations": {"iPr-amd": "N,N'-diisopropylacetamidinate, C8H17N2"}, "face": "η₂-CuAl(001)", "about": "Part of a network of reactions for the thermal atomic layer deposition of CuAl on itself. The slab was cut from the crystal at rev-vdW-DF2's lattice (a = 12.064, b = 4.085, c = 6.914 Å), and is 11.3 Å thick, with its lowest 70% of atoms held and Al and Cu outermost. That cell is monoclinic, with β = 124.9°. In rev-vdW-DF2 it had the lowest surface energy of 43 endings of 6 low-index faces that aren't polar, each in its smallest cell, at chemical potentials midway between those of the film's equilibria with its two neighbouring solids. In rev-vdW-DF2's tests of this slab with Cl, CO and an adatom, a finer k-mesh than the energies' moved an energy of adsorption by up to 0.02 eV (1.6%), a wider cell (where the site was the same) by 0.01 eV (1.1%), and more held layers by 0.05 eV (3.6%), where the percentages are of those energies' mean size. The film is taken to be this form of the crystal, though it may grow in another, or be amorphous.", "method": "Plane-wave PAW DFT. rev-vdW-DF2 made the structures and vibrations, from starts that learned potentials proposed, and r²SCAN+rVV10, optB88-vdW and RPBE are single points on those structures. optB88-vdW is close kin to rev-vdW-DF2, so their agreement shows little, and RPBE has no dispersion, so it binds large fragments too weakly. A star marks what is adsorbed. Each fragment is alone in its cell on a clean face, where a film that grows is crowded and rough. Energies are electronic, with no zero-point energy unless they say so. The slab is Al72Cu66, with its lowest 96 atoms held, in a cell of 1.48 nm² by 30 Å, with a dipole correction. Its k-mesh is 2×2 shifted for structures and 3×3 shifted for energies, which are extrapolated from a Gaussian smearing of 0.2 eV. Each energy had a search for lower electronic states. rev-vdW-DF2's also tested for a magnet, and the other methods have spin only where it found one. Free molecules and solids were relaxed in rev-vdW-DF2 too, in cells and meshes of their own, and each method has one cutoff for them and the slab. Atoms count as bonded within 1.22 times the sum of their covalent radii plus 0.1 Å, and hollows of different stacking aren't told apart. Wavenumbers are with the slab held still, so by the reduced mass the stretch of a bond to one of its atoms is too low, by up to about half where that atom is much the lighter.", "search": "The learned potential PET-MAD relaxed 112 starts, which were made by docking it at random sites. It then tried 96 changes to the lowest. Another learned potential relaxed 144 more starts. DFT relaxed 4 of the proposed structures.", "known_errors": ["Against 9 binding energies of H, O and small molecules on Ru, Rh and Ir, derived from measurements, the mean absolute error was 0.33 eV (29% of the mean size) in rev-vdW-DF2, 0.49 (43%) in r²SCAN+rVV10, 0.33 (29%) in optB88-vdW and 0.29 (25%) in RPBE. In rev-vdW-DF2, all of them were too strong. RPBE's error is mostly that of NH₃ and two alkanes, which it binds too weakly or not at all. In rev-vdW-DF2, 7 differences between them of over 0.2 eV (0.61 on average) were 25% off, and 100% had the right sign. So rev-vdW-DF2 missed our pass mark (0.2 eV and 25%, with differences under 50% off and 85% right in sign). Trends between faces are barely tested. No measured case had a halogen, a precursor or a large ligand, or was on Mo or a compound.", "In all 26 whole reactions that were checked against tabulated enthalpies (of metal halides, carbonyls and RuO₄), all four methods put the way from the gaseous precursor to the film too far uphill, by a mean 1.6 to 1.9 eV a molecule (47% to 57% of the mean size). Their spread doesn't show this error, and how it's shared among the steps is unknown.", "A random 75 early fragments were searched again, about three times as hard and from another seed. In rev-vdW-DF2 that found a state over 0.1 eV lower (3% of a mean formation energy) in 6 of them, by at most 0.8 eV. The larger ones among them had had about 50 to 65 starts on PET-MAD, where later ones have 112."], "formation_energy_eV": {"reaction": "Al(solid) + 8 CH4(g) + 2 NH3(g) → Al(iPr-amd)* + 10.5 H2(g)", "rev-vdW-DF2": 5.11, "r²SCAN+rVV10": 6.06, "optB88-vdW": 4.77, "RPBE": 8.22, "range": "3.45 eV, 57% of their mean size (1.29 eV without RPBE)", "signs": "agree"}, "in_rev-vdW-DF2": {"bonded": "Al to 3 Al and 2 Cu; N to 1 Al", "bonds_to_the_slab_Å": {"Al1–Al(s)": [2.63, 2.66, 2.79], "Al1–Cu(s)": [2.75, 2.86], "N18–Al(s)": [2.06]}, "own_bonds_Å": {"Al1–C6": 2.5, "C2–C6": 1.5, "Al1–N7": 2.0, "C6–N7": 1.31, "N7–C8": 1.47, "C8–C10": 1.53, "C8–C14": 1.53, "Al1–N18": 2.13, "C6–N18": 1.39, "N18–C19": 1.5, "C19–C21": 1.53, "C19–C25": 1.53}, "bader_charge_e": -0.12, "bader_charges_e": {"Al1": 0.96, "C2": 0.01, "C6": 0.95, "N7": -1.34, "C8": 0.35, "C10": 0.02, "C14": 0.02, "N18": -1.46, "C19": 0.3, "C21": 0.0, "C25": 0.01}, "work_function_eV": {"clean": 4.1, "with_it": 3.13}, "d_band_centre_of_the_bonded_atoms_when_clean_eV": -3.58, "largest_move_of_a_slab_atom_Å": 0.43, "poses_and_their_eV_above_it_on_the_structures_mesh": [["Al to 3 Al and 2 Cu; N to 1 Al", 0.0], ["Al to 3 Al and 2 Cu; N to 1 Al", 0.13]], "structure_Å": "Al1 0.00 0.00 1.65; C2 2.46 -1.96 4.12; H3 3.14 -1.27 4.62; H4 1.88 -2.50 4.89; H5 3.04 -2.71 3.56; C6 1.55 -1.25 3.17; N7 1.36 0.05 3.11; C8 2.08 1.03 3.94; H9 2.17 0.60 4.96; C10 1.26 2.31 4.03; H11 1.16 2.78 3.04; H12 0.25 2.11 4.42; H13 1.76 3.03 4.70; C14 3.49 1.30 3.40; H15 4.02 2.00 4.06; H16 3.43 1.74 2.39; H17 4.09 0.38 3.32; N18 0.80 -1.90 2.20; C19 -0.05 -3.05 2.65; H20 -0.70 -3.25 1.77; C21 0.70 -4.34 2.97; H22 1.52 -4.52 2.25; H23 0.01 -5.20 2.91; H24 1.13 -4.34 3.99; C25 -0.99 -2.64 3.79; H26 -1.56 -1.74 3.52; H27 -1.70 -3.46 3.99; H28 -0.44 -2.45 4.73; Cu(s) 0.08 -0.14 -1.20; Al(s) -2.11 -0.77 0.23; Cu(s) 2.11 0.56 -0.02; Al(s) 1.47 -1.91 0.25; Al(s) 0.06 2.13 0.12"}, "run_times": ["a search for a fragment's poses with the learned potential PET-MAD (166 atoms): 2,218 s on 16 vCPUs (Intel Xeon).", "relaxations with a learned potential, and not DFT (166 atoms): 60 s on one shared H100.", "rev-vdW-DF2 relaxation of a slab, 5 runs (138 to 166 atoms): 83 to 1,715 s each on 16 vCPUs (AMD EPYC, Intel Xeon).", "rev-vdW-DF2 single point on a slab, with a search for lower electronic states, 3 runs (138 to 166 atoms): 58 to 2,292 s each on 16 vCPUs (AMD EPYC, Intel Xeon).", "r²SCAN+rVV10 single point on a slab, with a search for lower electronic states, 2 runs (138 to 166 atoms): 311 to 391 s each on 16 vCPUs (AMD EPYC).", "optB88-vdW single point on a slab, with a search for lower electronic states, 2 runs (138 to 166 atoms): 87 to 238 s each on 16 vCPUs (AMD EPYC, Intel Xeon).", "RPBE single point on a slab, with a search for lower electronic states, 2 runs (138 to 166 atoms): 106 to 166 s each on 16 vCPUs (AMD EPYC, Intel Xeon).", "rev-vdW-DF2 force constants of an adsorbate by finite differences in the DFT code, 5 runs (166 atoms): 1,345 to 2,424 s each on 16 vCPUs (AMD EPYC, Intel Xeon)."]}